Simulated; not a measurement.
{"title": "Selective deposition: binding and first reactions of HfCp₂Me₂ [bis(cyclopentadienyl)dimethylhafnium] on amorphous Ta₂O₅ with 4.7 OH per nm²", "notation": "A star marks what is bound to the surface. Cp is cyclopentadienyl and Me is methyl.", "series": [{"series": "Selective deposition: HfCp₂Me₂ [bis(cyclopentadienyl)dimethylhafnium] on each surface", "what_changes": "the surface"}, {"series": "Selective deposition: each precursor on amorphous Ta₂O₅ with 4.7 OH per nm²", "what_changes": "the precursor"}], "method": {"slab": "The slab was cut from a glass that the learned potential PET-MAD-S 1.6 quenched from the melt, and that r²SCAN+rVV10 relaxed to zero stress. Its lower part is held, and carries three split water molecules. That potential placed the water, and annealed the slab, and r²SCAN+rVV10 then chose among several forms. For this record DFT relaxed all but the 49 held atoms of the slab's 102 (Ta₂₄H₁₂O₆₆), in a periodic cell of 11.13 by 11.42 Å at 92° (1.27 nm²) that is 32.5 Å high.", "dft": "Plane-wave PAW DFT, with a cutoff of 540 eV (around which the plane waves fade out), the Γ point alone, Gaussian smearing of 0.01 eV and a dipole correction. Each gas is one molecule in a box, at the same cutoff. Structures were converged on r²SCAN+rVV10's own forces, to 0.03 eV/Å unless a doubt says otherwise, by our optimiser, in which a learned potential only chooses the next point. Each energy is then a single point with a search for lower electronic states, magnetic ones included. The values in HSE06-D3(BJ), optB88-vdW, rev-vdW-DF2 and ωB97M-V are such single points on r²SCAN+rVV10's structures, and not those methods' own minima or saddles.", "search_for_poses": "Poses of the whole molecule were proposed by the learned potential PET-MAD-S 1.6.0 and another learned potential, from 240 starts and by brief heating. DFT relaxed 7 of the lowest. The bound state is the lowest that stayed whole, of those and of the reactions' own starts, and a lower one may exist.", "search_for_reactions": "The sorts of reaction were chosen by rule, from the molecule's groups and the face's sites. Each was searched with the potential PET-MAD (PET-MAD-S 1.6, learned from r²SCAN without spin), with D3(BJ) added, from many docked starts at a few sites of each kind and from the lowest poses, by climbing from half-made bonds and by driving them. A second search with a learned potential proposed further paths. DFT followed the likeliest paths of the likeliest sorts, going by their tops and by how firmly their products are held. A product is its own path's, and a lower one may lie at another site. A saddle has a negative curvature in DFT, and was followed down on both sides. No barrier was searched for between the gas, the bound state and a path's own start. A lower path, or another reaction altogether, may exist.", "warnings": "The optimiser's points go through the program's interface for dynamics, which can warn of a trajectory's energy whenever the search jumps to an unrelated structure. A real change of electronic state at a given structure shows against its single point, and is then listed as a doubt.", "states": "All of these are r²SCAN+rVV10's, unless a key names another method. An atom's number is its place in the cell, and a bonded neighbour is any atom within about 1.3 times the sum of the covalent radii, which at a saddle can be a mere contact. Energies count from the surface before the step, with any arriving gas far away. An imaginary wavenumber is from DFT's curvature along a direction that the optimiser's model gave, so its size is a lower limit. A slab's gap and edges are those of the whole thin slab at its k-points, surface states and underside included, so they aren't the material's own. Where a molecule has no bound empty level, its LUMO is a state of its box. The dipole is the whole cell's, and is positive where its positive end is on top. Lists of vibrations hold the other atoms still, and so can give a smaller imaginary one. Positions are those of the molecule and the atoms that hold it, with the vacuum along +z."}, "known_errors": ["This method's transition states missed our check against measurements: r²SCAN+rVV10 put 18 of 19, mostly of small molecules on silicon and metals, lower against the gas than experiments do, and was off by 0.38 eV on average (76% of their mean size, or 3.7 decades in a rate at 250 °C), and rev-vdW-DF2 by 0.30 eV (59%). A second check judged r²SCAN+rVV10's mean errors by pass marks that we fixed beforehand. Its measurements are mostly of small molecules, and its desorptions mostly of weakly bound ones, near 200 K. The 55 free-energy barriers to desorption from metals were 22% off, mostly too high, which passes, but is no better than guessing one value for all (rev-vdW-DF2 was 30% off, mostly too low, and misses). Without Au and Ag r²SCAN+rVV10's error is 32%, which would miss. The 31 on bare oxides and graphite were 18% off, which passes (rev-vdW-DF2 was 29% off, and misses). The 20 prefactors of desorption were 1.5 decades off, mostly too high, which only just passes, but is no better than guessing one value for all. The 16 free-energy barriers to a first reaction on metals were 26% off, mostly too low, which misses (rev-vdW-DF2 was 26% off, mostly too low, and misses). The 14 free-energy barriers to a layer's decomposition on metals were 51% off, mostly too high, which misses, and is no better than guessing one value for all (rev-vdW-DF2 was 50% off, and misses). The worst was four times too high, in a perfect layer that left its fragments no free site, and 3 more layers gave no value. The 10 chances that a precursor reacts at a collision were 4.2 decades off, too high in 8, which misses, and is no better than guessing one value for all (rev-vdW-DF2 was 4.0 decades off, too high in 8, and misses). About half of those references are our estimates from the dose that saturates a face, whereas the calculation is for its best site. The 12 chances that H₂ or CH₄ reacts at a collision with a metal were 1.6 decades off, too high in 12, which passes (rev-vdW-DF2 was 1.0 decades off, too high in 10, and passes). The 43 full layers' densities were 27% off, which misses. On metals the outcome was right for 42 of 43 molecules that react on heating, and 18 of 27 that leave whole, which misses. Another 5 of its slowest cases hadn't ended. No rate was checked for a precursor of Mo, Ru or Hf, on a native oxide, or for any precursor on a layer.", "In r²SCAN+rVV10, 39 bound states moved by 0.02 eV on average (1% of the binding), and by 0.2 eV at most. The tops of 34 fastest reactions moved by 0.11 eV (11% of the barrier): four were lower by 0.1 to 0.5 eV, and three were higher, the worst by 0.8 and 1.2 eV. Once a slower reaction's top fell by 0.5 eV, which made it the fastest. Both searches share their potentials and their rules for sites, so they can miss the same path.", "Outside the rates, energies are electronic ones, extrapolated to no smearing, with no zero-point, thermal or entropy terms and no spin–orbit coupling. They hold for this slab and coverage, and the slab's size wasn't varied for this case.", "The face is one ideal slab, without steps, defects or impurities other than any that its description names, and it carries one such molecule in each cell.", "These are calculated steps on ideal slabs, and no forecast of whether or where a film grows, even where the methods agree. A rule that we built on such steps called 22 of 50 published cases of selective deposition rightly (44%), where always saying “no selectivity” gets 25.", "The Ta₂O₅ slab isn't in its lowest form. The values here count from the slab as it was prepared, unless they say otherwise."], "doubts": ["This is one patch of 1.3 nm² of one glass, whose sites differ from each other and from other patches'."], "binding": {"value": {"quantity": "adsorption energy, which is negative where it binds. With its sign turned it's the barrier to desorption, if none lies in the way of adsorption", "eV": {"r²SCAN+rVV10": -1.39, "HSE06-D3(BJ)": -1.58, "optB88-vdW": -1.49, "rev-vdW-DF2": -1.15, "ωB97M-V": -1.47}, "agreement": "The slab's 5 methods with dispersion agree on the sign, and span 0.43 eV, or 31% of r²SCAN+rVV10's value."}, "relaxed_poses_above_the_lowest_in_r²SCAN+rVV10_eV": "0.00, 0.03, 0.12, 0.15, 0.17, 0.20, 2.87 (it reacted). These are the relaxations' own energies, before any search for a lower magnetic state.", "held_by": "1 bond between its C and the face's Ta", "shortest_distances_Å": {"its C to the face's Ta": 2.73}, "states": {"the surface alone": {"bonded_neighbours_Å": {"Ta60": "O50 1.83, O53 1.94, O78 1.96, O70 1.96, O69 1.98"}, "bader_charges_e": {"Ta60": 2.98}, "gap_eV": {"r²SCAN+rVV10": 3.77, "HSE06-D3(BJ)": 4.87}, "band_edges_from_the_vacuum_eV": {"r²SCAN+rVV10": {"highest_filled": -6.63, "lowest_empty": -2.87}, "HSE06-D3(BJ)": {"highest_filled": -7.41, "lowest_empty": -2.54}}, "dipole_e_Å": 0.37}, "the free molecule": {"bonded_neighbours_Å": {"Hf103": "12 C at 2.24 to 2.53", "C124": "H125 1.10, H126 1.10, H127 1.10, Hf103 2.24", "H127": "C124 1.10"}, "bader_charges_e": {"Hf103": 2.17, "C124": -0.46, "H127": -0.03}, "homo_lumo_gap_eV": {"r²SCAN+rVV10": 4.42, "HSE06-D3(BJ)": 5.3}}, "the bound molecule": {"bonded_neighbours_Å": {"Ta60": "O50 1.87, O78 1.95, O53 1.96, O70 1.97, O69 1.98, C124 2.73", "Hf103": "12 C at 2.24 to 2.54", "C124": "H125 1.09, H126 1.09, H127 1.10, Hf103 2.26, Ta60 2.73", "H127": "C124 1.10"}, "bader_charges_e": {"Ta60": 3.0, "Hf103": 2.19, "C124": -0.57, "H127": 0.01, "sum over the atoms from the gas": 0.13}, "gap_eV": {"r²SCAN+rVV10": 3.28, "HSE06-D3(BJ)": 4.07}, "dipole_e_Å": 0.5}}, "vibrations": {"method": "r²SCAN+rVV10, harmonic, with imaginary wavenumbers written as negative", "moving_atoms": "C12H16Hf", "zero_point_energy_less_the_reactants_eV": 0.08, "wavenumbers_per_cm": [3249, 3240, 3238, 3236, 3227, 3216, 3212, 3208, 3205, 3196, 3167, 3125, 3066, 3060, 2987, 2982, 1472, 1469, 1468, 1457, 1437, 1434, 1421, 1415, 1395, 1392, 1385, 1381, 1294, 1285, 1168, 1149, 1143, 1099, 1092, 1090, 1080, 1043, 1038, 1036, 1026, 962, 949, 944, 926, 913, 873, 863, 863, 859, 857, 852, 848, 831, 824, 813, 743, 722, 642, 640, 633, 627, 621, 506, 491, 462, 325, 306, 297, 289, 285, 274, 262, 240, 238, 203, 194, 148, 142, 95, 78, 71, 67, 57, 49, 46, 24]}, "positions_Å": "O50 4.19 -0.27 12.60; O53 1.65 0.88 13.72; Ta60 3.50 0.44 14.18; O69 5.11 0.87 15.24; O70 3.55 -1.32 15.07; O78 3.58 2.32 13.67; Hf103 1.94 2.24 18.53; C104 -0.56 2.30 19.00; C105 -0.03 3.58 19.29; C106 0.42 4.16 18.07; C107 0.18 3.23 17.04; C108 -0.43 2.08 17.61; H109 -0.97 1.61 19.72; H110 0.02 4.04 20.27; H111 0.87 5.13 17.94; H112 0.46 3.35 16.01; H113 -0.72 1.19 17.07; C114 3.49 4.16 18.81; C115 3.17 3.69 20.11; C116 3.74 2.41 20.26; C117 4.41 2.08 19.06; C118 4.26 3.16 18.17; H119 3.20 5.11 18.39; H120 2.61 4.23 20.86; H121 3.67 1.78 21.14; H122 4.92 1.15 18.85; H123 4.64 3.20 17.15; C124 2.48 1.18 16.60; H125 1.61 0.63 16.24; H126 3.32 0.54 16.87; H127 2.76 2.03 15.97; C128 1.61 0.36 19.70; H129 1.29 0.51 20.74; H130 2.54 -0.22 19.73; H131 0.84 -0.25 19.22"}, "reactions": [{"sort": "exchange of its Me with the face's O–H", "equation": "O–H* + HfCp₂Me₂ → O–Hf(C₅H₅)₂Me* + CH₄", "reacting_bonds": {"where_the_path's_search_began": "at an OH bonded to one Ta, with that group's own hydrogen", "bonds_to_form": ["H99–C128", "Hf103–O82"], "bonds_to_break": ["O82–H99", "Hf103–C128"]}, "outcome": "One saddle was found on the path.", "doubts": ["Some of these results are doubtful; see the notes after them."], "values": [{"quantity": "barrier, from the bound molecule to the highest saddle", "eV": {"r²SCAN+rVV10": 0.43, "HSE06-D3(BJ)": 0.46, "optB88-vdW": 0.41, "rev-vdW-DF2": 0.36, "ωB97M-V": 0.58}, "agreement": "The slab's 5 methods with dispersion span 0.22 eV, or 51% of r²SCAN+rVV10's value."}, {"quantity": "energy of the highest saddle, from the reactants apart", "eV": {"r²SCAN+rVV10": -0.95, "HSE06-D3(BJ)": -1.12, "optB88-vdW": -1.07, "rev-vdW-DF2": -0.8, "ωB97M-V": -0.89}, "agreement": "The slab's 5 methods with dispersion agree on the sign, and span 0.32 eV, or 34% of r²SCAN+rVV10's value."}, {"quantity": "reaction energy with all the products on the surface, from the reactants apart", "eV": {"r²SCAN+rVV10": -3.18, "HSE06-D3(BJ)": -3.37, "optB88-vdW": -3.31, "rev-vdW-DF2": -2.95, "ωB97M-V": -3.24}, "agreement": "The slab's 5 methods with dispersion agree on the sign, and span 0.42 eV, or 13% of r²SCAN+rVV10's value."}, {"quantity": "reaction energy with the by-product in the gas, from the reactants apart", "eV": {"r²SCAN+rVV10": -2.94, "HSE06-D3(BJ)": -3.11, "optB88-vdW": -3.01, "rev-vdW-DF2": -2.75, "ωB97M-V": -2.99}, "agreement": "The slab's 5 methods with dispersion agree on the sign, and span 0.36 eV, or 12% of r²SCAN+rVV10's value."}, {"quantity": "desorption energy of the by-product, which includes the surface's relaxation afterwards, with no barrier searched for", "eV": {"r²SCAN+rVV10": 0.24, "HSE06-D3(BJ)": 0.26, "optB88-vdW": 0.3, "rev-vdW-DF2": 0.2, "ωB97M-V": 0.25}, "agreement": "The slab's 5 methods with dispersion agree on the sign, and span 0.10 eV, or 42% of r²SCAN+rVV10's value."}], "notes": ["Where two minima follow each other on the path, the saddle between them wasn't located. They can differ in conformation or in bonding."], "states": [{"state": "the path's start", "is": "a minimum", "energy_eV": -1.11, "lengths_Å": {"H99–C128": 2.18, "Hf103–O82": 4.0, "O82–H99": 0.98, "Hf103–C128": 2.26}, "bonded_neighbours_Å": {"O82": "H99 0.98, Ta72 1.87", "H99": "O82 0.98", "Hf103": "12 C at 2.25 to 2.56", "C128": "H130 1.09, H129 1.09, H131 1.11, Hf103 2.26"}, "bader_charges_e": {"O82": -1.2, "H99": 0.63, "Hf103": 2.17, "C128": -0.52, "sum over the atoms from the gas": 0.05}, "gap_eV": {"r²SCAN+rVV10": 2.9, "HSE06-D3(BJ)": 3.64}, "dipole_e_Å": 0.13}, {"state": "the saddle", "is": "a saddle", "energy_eV": -0.95, "lengths_Å": {"H99–C128": 1.43, "Hf103–O82": 3.43, "O82–H99": 1.19, "Hf103–C128": 2.36}, "angles_deg": {"O82–H99–C128": 159, "Hf103–C128–H99": 78, "H99–O82–Hf103": 32, "C128–Hf103–O82": 49}, "imaginary_wavenumber_per_cm": 897, "bonded_neighbours_Å": {"O82": "H99 1.19, Ta72 1.81", "H99": "O82 1.19", "Hf103": "H131 2.21, 12 C at 2.26 to 2.53", "C128": "H130 1.09, H129 1.09, H131 1.11, Hf103 2.36"}, "bader_charges_e": {"O82": -1.14, "H99": 0.49, "Hf103": 2.17, "C128": -0.5}, "gap_eV": {"r²SCAN+rVV10": 3.43, "HSE06-D3(BJ)": 4.18}, "dipole_e_Å": 0.46, "other_bonds_since_the_reactants": "Hf103–H131 formed"}, {"state": "intermediate 1", "is": "a minimum", "energy_eV": -1.47, "lengths_Å": {"H99–C128": 1.11, "Hf103–O82": 3.81, "O82–H99": 2.12, "Hf103–C128": 2.6}, "bonded_neighbours_Å": {"O82": "Ta72 1.75", "H99": "C128 1.11, Hf103 2.29", "Hf103": "12 C at 2.24 to 2.60, H131 2.26, H99 2.29", "C128": "H130 1.09, H129 1.09, H131 1.10, H99 1.11, Hf103 2.60"}, "bader_charges_e": {"O82": -1.08, "H99": 0.05, "Hf103": 2.17, "C128": -0.14}, "gap_eV": {"r²SCAN+rVV10": 3.46, "HSE06-D3(BJ)": 4.61}, "dipole_e_Å": 0.88, "other_bonds_since_the_reactants": "H99–Hf103 and Hf103–H131 formed"}, {"state": "the path's end", "is": "a minimum", "energy_eV": -3.18, "lengths_Å": {"H99–C128": 1.09, "Hf103–O82": 2.03, "O82–H99": 3.81, "Hf103–C128": 5.28}, "bonded_neighbours_Å": {"O82": "Ta72 1.82, Hf103 2.03", "H99": "C128 1.09", "Hf103": "O82 2.03, 11 C at 2.24 to 2.52", "C128": "H130 1.09, H131 1.09, H129 1.09, H99 1.09"}, "bader_charges_e": {"O82": -1.2, "H99": -0.01, "Hf103": 2.27, "C128": 0.0}, "gap_eV": {"r²SCAN+rVV10": 3.04, "HSE06-D3(BJ)": 3.79}, "dipole_e_Å": 0.33}, {"state": "the surface after the step", "is": "a minimum", "lengths_Å": {"Hf103–O82": 2.03}, "bonded_neighbours_Å": {"O82": "Ta72 1.82, Hf103 2.03", "Hf103": "O82 2.03, 11 C at 2.24 to 2.52"}, "bader_charges_e": {"O82": -1.2, "Hf103": 2.27}, "gap_eV": {"r²SCAN+rVV10": 3.05, "HSE06-D3(BJ)": 3.81}, "band_edges_from_the_vacuum_eV": {"r²SCAN+rVV10": {"highest_filled": -5.97, "lowest_empty": -2.92}, "HSE06-D3(BJ)": {"highest_filled": -6.4, "lowest_empty": -2.6}}, "dipole_e_Å": 0.33}, {"state": "the leaving gas", "is": "a molecule of CH₄", "lengths_Å": {"H99–C128": 1.09}, "bonded_neighbours_Å": {"H99": "C128 1.09", "C128": "H130 1.09, H99 1.09, H129 1.09, H131 1.09"}, "bader_charges_e": {"H99": -0.01, "C128": 0.02}, "homo_lumo_gap_eV": {"r²SCAN+rVV10": 9.74, "HSE06-D3(BJ)": 10.18}}], "vibrations_at_its_top": {"method": "r²SCAN+rVV10, harmonic, with imaginary wavenumbers written as negative", "moving_atoms": "C12H17Hf", "zero_point_energy_less_the_reactants_eV": -0.03, "wavenumbers_per_cm": [3261, 3248, 3243, 3242, 3239, 3232, 3222, 3219, 3214, 3205, 3109, 3069, 3066, 3051, 2988, 2856, 1485, 1467, 1466, 1462, 1460, 1452, 1445, 1437, 1397, 1393, 1391, 1386, 1369, 1280, 1278, 1255, 1183, 1151, 1149, 1140, 1087, 1084, 1081, 1073, 1036, 1034, 1032, 1028, 947, 935, 932, 923, 866, 865, 862, 860, 856, 851, 847, 843, 833, 828, 819, 677, 633, 630, 628, 619, 613, 551, 466, 408, 347, 323, 311, 301, 298, 275, 266, 258, 229, 183, 173, 157, 146, 109, 94, 74, 61, 53, 47, 30, 20, -865]}, "positions_Å": {"the saddle": "Ta72 8.07 3.79 15.90; O82 8.75 4.04 17.56; H99 9.22 3.29 18.35; Hf103 11.56 2.68 18.95; C104 10.95 1.39 16.90; C105 11.92 2.35 16.55; C106 13.14 1.98 17.18; C107 12.91 0.80 17.93; C108 11.55 0.45 17.77; H109 9.92 1.37 16.57; H110 11.79 3.19 15.90; H111 14.09 2.49 17.09; H112 13.63 0.27 18.53; H113 11.06 -0.39 18.23; C114 12.92 4.34 20.24; C115 13.06 4.64 18.87; C116 11.80 5.07 18.38; C117 10.89 5.04 19.46; C118 11.58 4.57 20.60; H119 13.70 3.97 20.89; H120 13.97 4.59 18.28; H121 11.59 5.38 17.36; H122 9.84 5.29 19.40; H123 11.15 4.40 21.58; C124 12.29 1.48 20.72; H125 11.96 0.43 20.69; H126 11.94 1.90 21.67; H127 13.38 1.46 20.78; C128 9.28 2.31 19.40; H129 8.60 1.61 18.91; H130 8.70 2.91 20.11; H131 9.92 1.67 20.04", "the surface after the step": "Ta72 8.03 3.78 15.88; O82 8.61 4.18 17.57; Hf103 10.19 4.24 18.83; C104 10.70 2.02 17.74; C105 11.60 2.97 17.19; C106 12.47 3.39 18.22; C107 12.10 2.73 19.41; C108 11.01 1.87 19.11; H109 9.91 1.51 17.21; H110 11.62 3.32 16.17; H111 13.26 4.12 18.11; H112 12.56 2.85 20.38; H113 10.50 1.23 19.81; C114 11.66 6.09 19.63; C115 11.32 6.38 18.28; C116 9.94 6.68 18.24; C117 9.41 6.53 19.54; C118 10.48 6.18 20.41; H119 12.64 5.84 19.99; H120 11.99 6.39 17.43; H121 9.36 6.91 17.35; H122 8.38 6.64 19.83; H123 10.40 5.98 21.46; C124 9.07 3.52 20.63; H125 8.53 2.60 20.36; H126 8.32 4.25 20.95; H127 9.69 3.28 21.50"}, "notes_on_the_results": {"doubts": ["Hf103–C128 parted between intermediate 1 and the path's end, where no saddle was located, so the saddles given are those of other parts of the step."]}}, {"sort": "scission of its Hf–Me bond", "equation": "HfCp₂Me₂ → Hf(C₅H₅)₂Me* + Me*", "reacting_bonds": {"where_the_path's_search_began": "with the molecule's Hf brought to an OH bonded to one Ta, and its C to a Ta atom bonded to five O, across the bond between those", "bonds_to_form": ["Hf103–O82", "C124–Ta72"], "bonds_to_break": ["Hf103–C124"], "bonds_free_to_break_or_stay": ["O82–Ta72"]}, "outcome": "One saddle was found on the path.", "values": [{"quantity": "barrier, from the bound molecule to the highest saddle", "eV": {"r²SCAN+rVV10": 0.79, "HSE06-D3(BJ)": 0.87, "optB88-vdW": 0.81, "rev-vdW-DF2": 0.72, "ωB97M-V": 0.84}, "agreement": "The slab's 5 methods with dispersion span 0.15 eV, or 19% of r²SCAN+rVV10's value."}, {"quantity": "energy of the highest saddle, from the reactants apart", "eV": {"r²SCAN+rVV10": -0.6, "HSE06-D3(BJ)": -0.71, "optB88-vdW": -0.68, "rev-vdW-DF2": -0.43, "ωB97M-V": -0.64}, "agreement": "The slab's 5 methods with dispersion agree on the sign, and span 0.28 eV, or 47% of r²SCAN+rVV10's value."}, {"quantity": "reaction energy with all the products on the surface, from the reactants apart", "eV": {"r²SCAN+rVV10": -1.55, "HSE06-D3(BJ)": -1.74, "optB88-vdW": -1.65, "rev-vdW-DF2": -1.3, "ωB97M-V": -1.69}, "agreement": "The slab's 5 methods with dispersion agree on the sign, and span 0.44 eV, or 28% of r²SCAN+rVV10's value."}], "states": [{"state": "the saddle", "is": "a saddle", "energy_eV": -0.6, "lengths_Å": {"Hf103–O82": 2.83, "C124–Ta72": 3.45, "Hf103–C124": 2.29, "O82–Ta72": 1.91}, "angles_deg": {"C124–Hf103–O82": 65, "Ta72–O82–Hf103": 133, "Hf103–C124–Ta72": 97, "O82–Ta72–C124": 54}, "imaginary_wavenumber_per_cm": 34, "bonded_neighbours_Å": {"Ta72": "O56 1.86, O68 1.89, O82 1.91, O66 1.91, O63 2.08", "O82": "H99 0.97, Ta72 1.91", "Hf103": "12 C at 2.29 to 2.54", "C124": "H125 1.09, H126 1.10, H127 1.10, Hf103 2.29"}, "bader_charges_e": {"Ta72": 2.99, "O82": -1.23, "Hf103": 2.18, "C124": -0.43, "sum over the atoms from the gas": 0.05}, "gap_eV": {"r²SCAN+rVV10": 2.98, "HSE06-D3(BJ)": 3.81}, "dipole_e_Å": 0.55}, {"state": "the path's end", "is": "a minimum", "energy_eV": -1.55, "lengths_Å": {"Hf103–O82": 2.08, "C124–Ta72": 2.18, "Hf103–C124": 3.93, "O82–Ta72": 2.2}, "bonded_neighbours_Å": {"Ta72": "O68 1.90, O66 1.92, O56 1.98, O63 2.05, O82 2.20, C124 2.18", "O82": "H99 0.98, Hf103 2.08, Ta72 2.20", "Hf103": "O82 2.08, 11 C at 2.24 to 2.52", "C124": "H127 1.09, H126 1.09, H125 1.10, Ta72 2.18"}, "bader_charges_e": {"Ta72": 2.91, "O82": -1.28, "Hf103": 2.26, "C124": -0.44, "sum over the atoms from the gas": 0.32}, "gap_eV": {"r²SCAN+rVV10": 3.41, "HSE06-D3(BJ)": 4.19}, "dipole_e_Å": 0.7}]}, {"sort": "exchange of its C₅H₅ with the face's O–H", "equation": "O–H* + HfCp₂Me₂ → O–Hf(C₅H₅)Me₂* + CpH", "reacting_bonds": {"where_the_path's_search_began": "at an OH bonded to one Ta, with that group's own hydrogen", "bonds_to_form": ["H99–C104", "Hf103–O82"], "bonds_to_break": ["O82–H99"], "bonds_free_to_break_or_stay": ["Hf103–C104", "Hf103–C105", "Hf103–C106", "Hf103–C107", "Hf103–C108"]}, "outcome": "Two saddles were found on the path. The product has a lower form, which a learned potential found and DFT relaxed, and the way to it wasn't calculated.", "values": [{"quantity": "barrier, from the bound molecule to the highest saddle", "eV": {"r²SCAN+rVV10": 1.42, "HSE06-D3(BJ)": 1.49, "optB88-vdW": 1.39, "rev-vdW-DF2": 1.33, "ωB97M-V": 1.59}, "agreement": "The slab's 5 methods with dispersion span 0.26 eV, or 18% of r²SCAN+rVV10's value."}, {"quantity": "energy of the highest saddle, from the reactants apart", "eV": {"r²SCAN+rVV10": 0.03, "HSE06-D3(BJ)": -0.09, "optB88-vdW": -0.1, "rev-vdW-DF2": 0.18, "ωB97M-V": 0.12}, "agreement": "The slab's 5 methods with dispersion disagree on the sign, and span 0.28 eV."}, {"quantity": "reaction energy with all the products on the surface, from the reactants apart", "eV": {"r²SCAN+rVV10": -1.31, "HSE06-D3(BJ)": -1.54, "optB88-vdW": -1.55, "rev-vdW-DF2": -1.2, "ωB97M-V": -1.28}, "agreement": "The slab's 5 methods with dispersion agree on the sign, and span 0.35 eV, or 27% of r²SCAN+rVV10's value."}, {"quantity": "reaction energy with the by-product in the gas, from the reactants apart", "eV": {"r²SCAN+rVV10": -0.52, "HSE06-D3(BJ)": -0.67, "optB88-vdW": -0.67, "rev-vdW-DF2": -0.49, "ωB97M-V": -0.48}, "agreement": "The slab's 5 methods with dispersion agree on the sign, and span 0.19 eV, or 37% of r²SCAN+rVV10's value."}, {"quantity": "the same, with the product in its settled form", "eV": {"r²SCAN+rVV10": -0.64, "HSE06-D3(BJ)": -0.87, "optB88-vdW": -0.87, "rev-vdW-DF2": -0.62, "ωB97M-V": -0.67}, "agreement": "The slab's 5 methods with dispersion agree on the sign, and span 0.25 eV, or 39% of r²SCAN+rVV10's value."}, {"quantity": "desorption energy of the by-product, which includes the surface's relaxation afterwards, with no barrier searched for", "eV": {"r²SCAN+rVV10": 0.79, "HSE06-D3(BJ)": 0.87, "optB88-vdW": 0.87, "rev-vdW-DF2": 0.71, "ωB97M-V": 0.79}, "agreement": "The slab's 5 methods with dispersion agree on the sign, and span 0.16 eV, or 20% of r²SCAN+rVV10's value."}], "states": [{"state": "saddle 1", "is": "a saddle", "energy_eV": 0.03, "lengths_Å": {"H99–C104": 1.8, "Hf103–O82": 2.41, "O82–H99": 1.0, "Hf103–C104": 3.26, "Hf103–C105": 2.91, "Hf103–C106": 2.48, "Hf103–C107": 2.6, "Hf103–C108": 3.07}, "angles_deg": {"O82–H99–C104": 160, "Hf103–C104–H99": 53, "H99–O82–Hf103": 91, "C104–Hf103–O82": 56, "C105–Hf103–O82": 71, "C106–Hf103–O82": 99, "C107–Hf103–O82": 95, "C108–Hf103–O82": 69}, "imaginary_wavenumber_per_cm": 57, "bonded_neighbours_Å": {"O82": "H99 1.00, Ta72 1.92, Hf103 2.41", "H99": "O82 1.00", "Hf103": "9 C at 2.25 to 2.60, O82 2.41", "C104": "H109 1.09, C105 1.41, C108 1.42", "C105": "H110 1.08, C104 1.41, C106 1.41", "C106": "H111 1.08, C105 1.41, C107 1.43, Hf103 2.48", "C107": "H112 1.08, C108 1.40, C106 1.43, Hf103 2.60", "C108": "H113 1.08, C107 1.40, C104 1.42"}, "bader_charges_e": {"O82": -1.25, "H99": 0.59, "Hf103": 2.26, "C104": -0.17, "C105": -0.11, "C106": -0.23, "C107": -0.17, "C108": -0.1}, "gap_eV": {"r²SCAN+rVV10": 2.7, "HSE06-D3(BJ)": 3.47}, "dipole_e_Å": 0.3}, {"state": "the path's end", "is": "a minimum", "energy_eV": -1.31, "lengths_Å": {"H99–C104": 1.1, "Hf103–O82": 1.96, "O82–H99": 3.78, "Hf103–C104": 5.28, "Hf103–C105": 6.13, "Hf103–C106": 6.11, "Hf103–C107": 5.26, "Hf103–C108": 4.72}, "bonded_neighbours_Å": {"O82": "Ta72 1.87, Hf103 1.96", "H99": "C104 1.10", "Hf103": "O82 1.96, C128 2.20, C124 2.20, C115 2.47, C116 2.47, C114 2.51, C117 2.51, C118 2.54", "C104": "H109 1.10, H99 1.10, C105 1.49, C108 1.49", "C105": "H110 1.08, C106 1.35, C104 1.49", "C106": "H111 1.08, C105 1.35, C107 1.46", "C107": "H112 1.08, C108 1.35, C106 1.46", "C108": "H113 1.08, C107 1.35, C104 1.49"}, "bader_charges_e": {"O82": -1.23, "H99": 0.05, "Hf103": 2.33, "C104": -0.01, "C105": -0.06, "C106": -0.06, "C107": -0.08, "C108": -0.07}, "gap_eV": {"r²SCAN+rVV10": 3.31, "HSE06-D3(BJ)": 4.12}, "dipole_e_Å": 0.63}, {"state": "the surface after the step", "is": "a minimum", "lengths_Å": {"Hf103–O82": 1.97}, "bonded_neighbours_Å": {"O82": "Ta72 1.86, Hf103 1.97", "Hf103": "O82 1.97, C128 2.20, C124 2.20, C116 2.47, C115 2.47, C114 2.51, C117 2.51, C118 2.53"}, "bader_charges_e": {"O82": -1.23, "Hf103": 2.33}, "gap_eV": {"r²SCAN+rVV10": 3.6, "HSE06-D3(BJ)": 4.5}, "band_edges_from_the_vacuum_eV": {"r²SCAN+rVV10": {"highest_filled": -6.25, "lowest_empty": -2.65}, "HSE06-D3(BJ)": {"highest_filled": -6.82, "lowest_empty": -2.31}}, "dipole_e_Å": 0.52}, {"state": "the settled product", "bonded_neighbours_Å": {"O82": "Ta72 1.85, Hf103 1.99", "Hf103": "O82 1.99, C128 2.19, C124 2.20, C117 2.48, C118 2.50, C116 2.50, C115 2.51, C114 2.52"}, "bader_charges_e": {"O82": -1.22, "Hf103": 2.32}, "gap_eV": {"r²SCAN+rVV10": 3.21, "HSE06-D3(BJ)": 4.09}, "dipole_e_Å": 0.27}]}], "rates": {"about": "Rates are by transition-state theory, from each named method's energies on r²SCAN+rVV10's structures, with a value for each temperature. The spread is the range of the methods' logarithms. rev-vdW-DF2 and optB88-vdW are close kin, so their agreement shows little. Gases are ideal, with their translation, rigid rotation, symmetry number and spin. Calculated vibrations are r²SCAN+rVV10's harmonic ones, of the whole molecule and of the surface's light atoms that it engages. A small imaginary one counts as real, and any under 50 cm⁻¹ is raised to that. Estimated vibrations come from a rule of ours, which turns a gas's rigid motions into soft vibrations and is fitted to calculated ones, so their prefactors are only typical ones. On 919 calculated states, most of them outside that fit, it misses the free energy's thermal part by 12% on average (about 13-fold in a rate at 280 °C), and by far more with bulky ligands, so it's shifted to match a like calculated state where there is one. Every site is taken to cover 0.2 nm², to match the calculated one, to ignore its neighbours and to trap each molecule that strikes it while it's empty. Desorption follows from that by detailed balance. “At once” marks a constant over kT/h, about 10¹³ s⁻¹, where this theory fails and no spread is given. A reaction's rate is how fast an unreacted site is converted for good, if that were its only reaction. A product can fall back until its by-product leaves, or until a further step uses it up, which is assumed to take a second. Only the time that a site spends unreacted is counted, so a rate can exceed that step's. The rate includes the wait for a molecule, so it can't exceed the collisions, and methods that all reach that limit may still differ on the barrier. Tunnelling, other conformers and a weakly bound molecule's free gliding are left out, so the spread isn't the whole error. These are single steps on an ideal face, and not rates of growth.", "celsius": [150, 250, 350, 450], "gas_pressure_Pa": 10, "log10_collisions_with_a_site_per_second": [4.1, 4.1, 4.1, 4.0], "the_whole_molecule": {"vibrations": "calculated", "entropy_of_adsorption_J_per_mol_K_at_250_C_and_1_bar": -207, "desorption": {"log10_prefactor_per_second_at_250_C": 18.7, "arrhenius_activation_energy_eV_at_250_C": {"r²SCAN+rVV10": 1.25, "rev-vdW-DF2": 1.02, "optB88-vdW": 1.35, "HSE06-D3(BJ)": 1.45, "ωB97M-V": 1.34}, "log10_rate_constant_per_second": {"r²SCAN+rVV10": [3.7, 6.6, 8.5, 9.9], "rev-vdW-DF2": [6.5, 8.9, 10.4, 11.5], "optB88-vdW": [2.6, 5.7, 7.7, 9.2], "HSE06-D3(BJ)": [1.4, 4.7, 7.0, 8.5], "ωB97M-V": [2.7, 5.8, 7.8, 9.3], "spread": [5.1, 4.2, 3.4, 3.0]}}, "log10_share_of_sites_taken_if_it_did_not_react": {"r²SCAN+rVV10": [-0.1, -2.5, -4.5, -5.9], "rev-vdW-DF2": [-2.4, -4.8, -6.4, -7.5], "optB88-vdW": [0.0, -1.6, -3.7, -5.2], "HSE06-D3(BJ)": [0.0, -0.7, -2.9, -4.5], "ωB97M-V": [0.0, -1.7, -3.8, -5.3], "spread": [2.4, 4.1, 3.5, 3.0]}}, "reactions": [{"equation": "O–H* + HfCp₂Me₂ → O–Hf(C₅H₅)₂Me* + CH₄", "vibrations": "calculated", "over_its_transition_state_from_the_bound_molecule": {"log10_prefactor_per_second_at_250_C": 12.5, "arrhenius_activation_energy_eV_at_250_C": {"r²SCAN+rVV10": 0.32, "rev-vdW-DF2": 0.25, "optB88-vdW": 0.3, "HSE06-D3(BJ)": 0.35, "ωB97M-V": 0.47}, "log10_rate_constant_per_second": {"r²SCAN+rVV10": [8.6, 9.4, 9.9, 10.2], "rev-vdW-DF2": [9.5, 10.1, 10.5, 10.8], "optB88-vdW": [8.9, 9.6, 10.0, 10.4], "HSE06-D3(BJ)": [8.3, 9.1, 9.6, 10.0], "ωB97M-V": [6.8, 7.9, 8.7, 9.2], "spread": [2.7, 2.2, 1.8, 1.6]}}, "log10_reverse_rate_constant_per_second": {"r²SCAN+rVV10": [-14.4, -9.6, -6.4, -4.1], "rev-vdW-DF2": [-13.6, -9.0, -5.9, -3.6], "optB88-vdW": [-14.5, -9.8, -6.5, -4.2], "HSE06-D3(BJ)": [-14.6, -9.8, -6.6, -4.2], "ωB97M-V": [-15.8, -10.8, -7.4, -4.9], "spread": [2.2, 1.8, 1.5, 1.3]}, "desorption_of_its_by_product": {"log10_prefactor_per_second_at_250_C": 13.1, "arrhenius_activation_energy_eV_at_250_C": {"r²SCAN+rVV10": 0.13, "rev-vdW-DF2": 0.1, "optB88-vdW": 0.19, "HSE06-D3(BJ)": 0.15, "ωB97M-V": 0.14}, "log10_rate_constant_per_second": {"r²SCAN+rVV10": [11.5, 11.8, 12.0, 12.1], "rev-vdW-DF2": [11.9, 12.2, 12.3, 12.4], "optB88-vdW": [10.8, 11.3, 11.5, 11.7], "HSE06-D3(BJ)": [11.2, 11.6, 11.8, 11.9], "ωB97M-V": [11.4, 11.7, 11.9, 12.0], "spread": [1.1, 0.9, 0.8, 0.7]}}, "log10_chance_that_a_colliding_molecule_reacts_before_it_leaves": {"r²SCAN+rVV10": [0.0, 0.0, 0.0, -0.2], "rev-vdW-DF2": [0.0, 0.0, -0.3, -0.9], "optB88-vdW": [0.0, 0.0, 0.0, 0.0], "HSE06-D3(BJ)": [0.0, 0.0, 0.0, 0.0], "ωB97M-V": [0.0, 0.0, -0.1, -0.4], "spread": [0.0, 0.0, 0.3, 0.9]}, "log10_rate_per_site_per_second_if_it_were_the_only_reaction": {"r²SCAN+rVV10": [4.1, 4.1, 4.0, 3.9], "rev-vdW-DF2": [4.1, 4.1, 3.8, 3.2], "optB88-vdW": [4.1, 4.1, 4.1, 4.0], "HSE06-D3(BJ)": [4.1, 4.1, 4.1, 4.0], "ωB97M-V": [4.1, 4.1, 4.0, 3.7], "spread": [0.0, 0.0, 0.3, 0.8]}}, {"equation": "HfCp₂Me₂ → Hf(C₅H₅)₂Me* + Me*", "note": "By r²SCAN+rVV10 at 150 °C its product mostly falls back, so its rate rests on the assumed further step, and would be higher if that is quicker.", "vibrations": "calculated and estimated", "over_its_transition_state_from_the_bound_molecule": {"log10_prefactor_per_second_at_250_C": 12.5, "log10_rate_constant_per_second": {"r²SCAN+rVV10": [3.7, 5.4, 6.5, 7.4], "rev-vdW-DF2": [4.5, 6.0, 7.1, 7.8], "optB88-vdW": [3.5, 5.2, 6.4, 7.2], "HSE06-D3(BJ)": [2.8, 4.7, 5.9, 6.8], "ωB97M-V": [3.2, 4.9, 6.2, 7.0], "spread": [1.7, 1.3, 1.2, 1.0]}}, "log10_rate_per_site_per_second_if_it_were_the_only_reaction": {"r²SCAN+rVV10": [2.3, -0.6, -3.0, -4.7], "rev-vdW-DF2": [0.0, -3.0, -5.0, -6.4], "optB88-vdW": [2.4, 0.3, -2.2, -4.0], "HSE06-D3(BJ)": [2.3, 1.2, -1.4, -3.4], "ωB97M-V": [2.8, 0.7, -1.8, -3.7], "spread": [2.8, 4.2, 3.6, 3.0]}}, {"equation": "O–H* + HfCp₂Me₂ → O–Hf(C₅H₅)Me₂* + CpH", "vibrations": "calculated and estimated", "over_its_transition_state_from_the_bound_molecule": {"log10_prefactor_per_second_at_250_C": 12.5, "log10_rate_constant_per_second": {"r²SCAN+rVV10": [-3.8, -0.7, 1.4, 3.0], "rev-vdW-DF2": [-2.7, 0.2, 2.2, 3.6], "optB88-vdW": [-3.4, -0.4, 1.7, 3.2], "HSE06-D3(BJ)": [-4.6, -1.4, 0.9, 2.5], "ωB97M-V": [-5.8, -2.3, 0.0, 1.8], "spread": [3.1, 2.5, 2.2, 1.8]}}, "log10_rate_per_site_per_second_if_it_were_the_only_reaction": {"r²SCAN+rVV10": [-3.9, -3.2, -3.0, -2.9], "rev-vdW-DF2": [-5.1, -4.6, -4.2, -3.9], "optB88-vdW": [-3.4, -1.9, -2.0, -2.0], "HSE06-D3(BJ)": [-4.6, -2.1, -2.0, -2.1], "ωB97M-V": [-5.8, -4.0, -3.7, -3.5], "spread": [2.4, 2.7, 2.2, 1.9]}}]}, "run_times": ["placing of the adsorbate's starts, by geometry alone: 5 s on 4 vCPUs (Intel Xeon).", "relaxations with a learned potential, and not DFT, 2 runs (131 atoms): 3 to 62 s each on one shared H100.", "anneals by molecular dynamics, and relaxations with a learned potential, and not DFT, 5 runs (120 to 131 atoms): 26 to 56 s each on one shared H100.", "search for poses with the learned potential PET-MAD-S 1.6.0 and D3 (131 atoms): 1,610 s on 16 vCPUs (Intel Xeon).", "r²SCAN+rVV10 relaxation, with the learned potential PET-MAD choosing the steps, 20 runs (102 to 131 atoms): 47 to 782 s each on 16 vCPUs (AMD EPYC, Intel Xeon).", "r²SCAN+rVV10 single point, with a search for lower electronic states, 31 runs (102 to 131 atoms): 93 to 771 s each on 16 vCPUs (AMD EPYC, Intel Xeon).", "r²SCAN+rVV10 relaxation of a molecule in the DFT code, with the learned potential PET-MAD choosing the steps (29 atoms): 43 s on 16 vCPUs (AMD EPYC).", "r²SCAN+rVV10 single point of a molecule in the DFT code, with a search for lower electronic states (29 atoms): 41 s on 16 vCPUs (AMD EPYC).", "search for the step's paths with the learned potential PET-MAD and D3(BJ), 3 runs (131 atoms): 3,521 to 6,090 s each on 32 vCPUs (Intel Xeon).", "first guesses at the step's saddles with the learned potential PET-MAD and D3(BJ), 3 runs (131 atoms): 376 to 480 s each on 16 vCPUs (Intel Xeon).", "searches for saddles and their ends with a learned potential, and not DFT, 9 runs (131 atoms): 19 to 426 s each on one shared H100.", "turning groups about their bonds, with no energies, 3 runs: 2 to 3 s each on 4 vCPUs (AMD EPYC).", "checks of the proposed structures with the learned potential PET-MAD and D3(BJ), 3 runs (131 atoms): 252 to 806 s each on 8 vCPUs (AMD EPYC, Intel Xeon).", "r²SCAN+rVV10 search for saddles and their ends in the DFT code, with the learned potential PET-MAD choosing the steps, 3 runs (131 atoms): 852 to 2,429 s each on 32 vCPUs (AMD EPYC, Intel Xeon).", "r²SCAN+rVV10 relaxation of a molecule in the DFT code, with the learned potential PET-MAD choosing the steps, 3 runs (5 to 11 atoms): 18 to 92 s each on 8 vCPUs (AMD EPYC, Intel Xeon).", "r²SCAN+rVV10 single point of a molecule in the DFT code, with a search for lower electronic states, 3 runs (5 to 11 atoms): 41 to 112 s each on 8 vCPUs (Intel Xeon).", "rev-vdW-DF2 single point of a molecule in the DFT code, with a search for lower electronic states (29 atoms): 24 s on 16 vCPUs (AMD EPYC).", "optB88-vdW single point of a molecule in the DFT code, with a search for lower electronic states (29 atoms): 30 s on 16 vCPUs (AMD EPYC).", "HSE06-D3(BJ) single point of a molecule in the DFT code, with a search for lower electronic states (29 atoms): 14 s on one H200.", "ωB97M-V single point of a molecule in the DFT code, with a search for lower electronic states (29 atoms): 17 s on one H200.", "rev-vdW-DF2 single point of a molecule in the DFT code, with a search for lower electronic states, 3 runs (5 to 11 atoms): 30 to 124 s each on 8 vCPUs (Intel Xeon).", "optB88-vdW single point of a molecule in the DFT code, with a search for lower electronic states, 3 runs (5 to 11 atoms): 34 to 84 s each on 8 vCPUs (Intel Xeon).", "HSE06-D3(BJ) single point of a molecule in the DFT code, with a search for lower electronic states, 3 runs (5 to 11 atoms): 36 to 159 s each on 8 vCPUs (Intel Xeon).", "ωB97M-V single point of a molecule in the DFT code, with a search for lower electronic states, 3 runs (5 to 11 atoms): 92 to 174 s each on 8 vCPUs (Intel Xeon).", "rev-vdW-DF2 single point, with a search for lower electronic states, 3 runs (102 to 131 atoms): 45 to 121 s each on 16 vCPUs (AMD EPYC, Intel Xeon).", "optB88-vdW single point, with a search for lower electronic states, 3 runs (102 to 131 atoms): 48 to 103 s each on 16 vCPUs (AMD EPYC, Intel Xeon).", "HSE06-D3(BJ) single point, with a search for lower electronic states (102 atoms): 17 s on one H200.", "ωB97M-V single point, with a search for lower electronic states (102 atoms): 52 s on one H200.", "rev-vdW-DF2 single points on 5 structures in the DFT code, with a search for lower electronic states, 3 runs (131 atoms): 361 to 1,004 s each on 16 vCPUs (AMD EPYC, Intel Xeon).", "optB88-vdW single points on 5 structures in the DFT code, with a search for lower electronic states, 3 runs (131 atoms): 297 to 1,058 s each on 16 vCPUs (AMD EPYC, Intel Xeon).", "HSE06-D3(BJ) single points on 5 structures in the DFT code, with a search for lower electronic states, 3 runs (131 atoms): 3,693 to 7,291 s each on 16 vCPUs (Intel Xeon).", "ωB97M-V single points on 5 structures in the DFT code, with a search for lower electronic states, 2 runs (131 atoms): 7,942 to 8,344 s each on 16 vCPUs (AMD EPYC).", "rev-vdW-DF2 single points on 3 structures in the DFT code, with a search for lower electronic states (131 atoms): 475 s on 16 vCPUs (Intel Xeon).", "optB88-vdW single points on 3 structures in the DFT code, with a search for lower electronic states (131 atoms): 335 s on 16 vCPUs (Intel Xeon).", "HSE06-D3(BJ) single points on 3 structures in the DFT code, with a search for lower electronic states (131 atoms): 1,523 s on 16 vCPUs (AMD EPYC).", "ωB97M-V single points on 3 structures in the DFT code, with a search for lower electronic states (131 atoms): 10,827 s on 16 vCPUs (Intel Xeon).", "r²SCAN+rVV10 search for saddles and their ends in the DFT code, with the learned potential PET-MAD choosing the steps, 3 runs (131 atoms): 2,049 to 2,999 s each on 16 vCPUs (AMD EPYC, Intel Xeon).", "HSE06-D3(BJ) single point, with a search for lower electronic states, 2 runs (120 to 131 atoms): 962 to 1,152 s each on 16 vCPUs (Intel Xeon).", "ωB97M-V single point, with a search for lower electronic states, 2 runs (120 to 131 atoms): 1,816 to 2,251 s each on 16 vCPUs (AMD EPYC, Intel Xeon).", "a run of the DFT code that needed more memory (131 atoms): 23,218 s on 16 vCPUs (Intel Xeon).", "ωB97M-V single points on 5 structures in the DFT code, with a search for lower electronic states (131 atoms): 6,042 s on 32 vCPUs (AMD EPYC).", "r²SCAN+rVV10 force constants by finite differences in the DFT code, 19 runs (29 to 131 atoms): 127 to 2,644 s each on 16 vCPUs (AMD EPYC, Intel Xeon).", "r²SCAN+rVV10 force constants by finite differences in the DFT code (5 atoms): 100 s on 8 vCPUs (AMD EPYC)."]}